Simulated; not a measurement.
{"formula": "CaB4O7", "space_group": "Pmn2_1", "property": "point defect", "of": {"defect": "O vacancy", "site": ["O", "2a", 0, 0.7831, 0.6033]}, "method": {"name": "HSE06 supercell at one k-point, with the atoms held where r²SCAN left them after a search in PBEsol, and corrected for its size", "program": "VASP 6.6.1, with our DFT code for the band gap and the permittivities, and pydefect 0.10.1 for the correction", "known_error": "Seven anion vacancies' levels were 0.5 eV from measured ones on average."}, "notes": ["VASP then ran HSE06 on six of the defect's structures and on the perfect cell, with the atoms held. Those are the states that were stable in r²SCAN or might become so, and the hybrid hasn't tested any other charge. The valence-band top is the perfect cell's highest level, moved by r²SCAN's step from its k-point to the true top, and the gap of 8.6 eV is HSE06's by our DFT code.", "The remaining notes are on the crystal's structure and ground state.", "A real form can lie above another if it is made at high pressure or temperature. DFT can also misrank two forms, as r²SCAN puts rutile above anatase, and hcp Co above bcc.", "The gap in r²SCAN is typically 20 to 30% too narrow, by our tests."], "caution": "Some of these results are doubtful; see the notes after them.", "values": {"host_band_gap_eV": 8.59, "stable_charges": [2, 0, -1, -2], "transition_levels": [{"charges": "+2/0", "above_valence_band_eV": 4.01, "below_conduction_band_eV": 4.58}, {"charges": "0/-1", "above_valence_band_eV": 5.93, "below_conduction_band_eV": 2.66}, {"charges": "-1/-2", "above_valence_band_eV": 6.14, "below_conduction_band_eV": 2.45}]}, "structure": {"cell": {"a": 10.583, "b": 4.367, "c": 4.192}, "sites": [["Ca", "2a", 0, 0.1955, 0], ["B", "4b", 0.1206, 0.6731, 0.4933], ["B", "4b", 0.2493, 0.8218, 0.0164], ["O", "2a", 0, 0.7831, 0.6033], ["O", "4b", 0.1336, 0.7229, 0.1529], ["O", "4b", 0.1378, 0.3522, 0.5704], ["O", "4b", 0.2251, 0.8629, 0.6571]], "relaxed_in": "r²SCAN", "starting_structure": "a calculated one from the Materials Project"}, "ground_state": {"method": "r²SCAN", "program": "our DFT code", "energy_above_hull_meV_per_atom": 6, "magnetic_order": "none"}, "notes_on_the_results": {"notes": ["Charges from +2 to −4 were calculated, in a supercell of 120 atoms whose images lie 9.5 Å apart. There, at one mean-value k-point, away from Γ, VASP relaxed 21 defect structures with PBEsol, and then, with r²SCAN, the best at each charge that the defect held. A relaxation stops, often at its first step in the second functional, once it is predicted to gain under 4 meV more in the first or 8 meV in the second, and that gain is counted. One that runs out of steps may have up to 50 meV left. The size correction (after Kumagai and Oba) uses a static permittivity of 9.9 to 13.5 by axis. Of three sites it is on the one that is lowest at a charge of +2, by 0.04 and 0.34 eV in PBEsol. Its other charges were started only there, and on another site its levels may differ. Of the four sites that O has, only three were calculated.", "As the Fermi level rises through the gap, the defect's charge goes from +2 to 0, then −1, then −2. (+2/0) lies 4.01 eV above the valence-band top and 4.58 eV below the conduction-band bottom. It takes more than one electron at once (negative U), and there the charge +1 lies 0.47 eV higher. (0/−1) lies 5.93 eV above the valence-band top and 2.66 eV below the conduction-band bottom. (−1/−2) lies 6.14 eV above the valence-band top and 2.45 eV below the conduction-band bottom.", "Counting from the valence-band top, the study from r²SCAN's energies, in the same gap, has (+2/0) at 3.96 eV; (0/−1) at 5.85 eV; (−1/−2) at 6.26 eV.", "At a charge of +2, its 2 nearest B (at first 1.44 Å away) move about 0.45 Å outwards. At a charge of 0, its 2 nearest B (at first 1.44 Å away) move about 0.2 Å inwards. At a charge of −1, with one unpaired electron and 53% of the atoms' spin on two B, its 2 nearest B (at first 1.44 Å away) move about 0.05 Å outwards. At a charge of −2, its 2 nearest B (at first 1.44 Å away) move about 0.05 Å outwards.", "The charge −1 is stable by only 0.10 eV, which is within this method's error, so it may not be stable at all. HSE06 often makes so wide a gap too narrow, by a few tenths of an eV or, in the widest, by over 2 eV, so levels may lie further from one edge or both than is given, and one just inside the true gap may be missed.", "The remaining notes are on the crystal's structure and ground state.", "The crystal lies 6 meV per atom above another structure of this formula, one from the Materials Project in space group P2_1/c."]}, "run_times": {"this_property": ["Our DFT code, r²SCAN single point (24 atoms, 60 k-points): 12 s on 4 vCPUs (AMD EPYC).", "Our DFT code, HSE06 single point with band energies (24 atoms, 36 k-points, bands at 2 k-points): 41 s on 16 vCPUs (AMD EPYC).", "Our DFT code, r²SCAN single point with band energies (24 atoms, 147 k-points, bands at 4 k-points): 20 s on 4 vCPUs (AMD EPYC).", "Our DFT code, r²SCAN DFPT Γ-point phonons, permittivity and Born charges with their ground state (24 atoms, 60 k-points, further k-points of its own for the field's response): 46 s on 16 vCPUs (AMD EPYC).", "pydefect, finite-size charge corrections, 29 runs: 2 to 3 s each on 4 vCPUs, summing to 65 s.", "Its runs, timed or not, include those on the perfect crystal, and the semilocal search for the defect's structures."]}}